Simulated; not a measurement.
{"formula": "SrMnGe2", "space_group": "P2_1/m", "property": "relaxed structure and formation energy", "method": {"name": "r²SCAN", "program": "dft", "known_error": "On magnetic metals in our tests, it missed measured formation enthalpies by 0.08 eV per atom and volumes by 2% on average. Its competing phases and elements may have used any of our builds. Put on one zero, their energies agreed within 0.13 meV per atom in nine of ten, but about one magnetic run in fifty ended in another state."}, "notes": ["A learned potential took the relaxation's first steps, and DFT finished it. No distortion of lower symmetry was looked for, except any that an order of spins or orbitals brings, so the crystal may be unstable against one.", "The hull is built from a list of measured and predicted phases of these elements, in the same method. Most of those were relaxed by a learned potential and then loosely by DFT, which in a few left the potential's cell as it was.", "In our tests the cohesive energies of 22 transition metals missed by 0.4 eV per atom on average, and a compound carries its elements' errors in proportion.", "The states at the Fermi level are averaged over about 0.1 eV.", "A label such as Ge1 counts that element's sites, in the structure's order.", "r²SCAN can give a metal moments that are too large, or that the real one lacks, and can choose the wrong order."], "caution": "Some of these results are doubtful; see the notes after them.", "values": {"formation_energy_eV_per_atom": -0.456, "energy_above_hull_meV_per_atom": 84, "cohesive_energy_eV_per_atom": 3.65, "band_gap_eV": 0.0, "states_at_fermi_level_per_eV_per_atom": 0.33, "unenhanced_sommerfeld_coefficient_mJ_per_K2_per_mol_of_atoms": 0.77, "density_g_per_cm3": 5.35, "volume_Å3_per_atom": 22.32, "magnetic_order": "antiferromagnetic", "kind_of_order_is_decided_in_this_method": true, "net_moment_μB_per_formula_unit": 0.0, "dimensions_of_bonding": 3, "is_polar": false, "nearest_neighbours_Å": {"Mn–Ge": 2.51, "Sr–Ge": 3.3}, "neighbours": {"Sr": "9 Ge at 3.30 to 3.47 Å and 4 Mn (2 at 3.47 and 2 at 3.53 Å) [1 more Ge at 3.83 Å]", "Mn": "5 Ge at 2.51 to 2.61 Å and 4 Sr (2 at 3.47 and 2 at 3.53 Å)", "Ge1": "1 Mn at 2.55 Å, 2 Ge at 2.57 Å and 6 Sr at 3.35 to 3.47 Å", "Ge2": "4 Mn (2 at 2.51, 1 at 2.56 and 1 at 2.61 Å), 4 Ge (2 at 2.95 and 2 at 3.43 Å) and 3 Sr (2 at 3.30 and 1 at 3.43 Å) [1 more Sr at 3.83 Å]"}, "shortest_distances_of_other_pairs_Å": {"Mn–Mn": 3.74}, "lowest_mixture_of_other_formulas": [{"formula": "SrMn2Ge2", "space_group": "I4/mmm", "share_of_atoms": 0.625, "formation_energy_eV_per_atom": -0.521, "structure_is_from": "the Materials Project"}, {"formula": "SrGe2", "space_group": "P-3m1", "share_of_atoms": 0.375, "formation_energy_eV_per_atom": -0.572, "structure_is_from": "the Materials Project"}], "energy_above_that_mixture_meV_per_atom": 84}, "structure": {"cell": {"a": 4.72, "b": 4.258, "c": 9.118, "beta": 102.98}, "sites": [["Sr", "2e", 0.0903, 0.25, 0.2031], ["Mn", "2e", 0.3477, 0.25, 0.6324], ["Ge", "2e", 0.4614, 0.25, 0.9193], ["Ge", "2e", 0.7897, 0.25, 0.5127]], "relaxed_in": "r²SCAN", "before_relaxation": {"source": "a calculated one from the Alexandria database", "space_group": "Cmcm", "cell": {"a": 4.708, "b": 17.101, "c": 4.412}, "sites": [["Sr", "4c", 0, 0.1022, 0.25], ["Mn", "4c", 0, 0.3108, 0.25], ["Ge", "4c", 0, 0.458, 0.25], ["Ge", "4c", 0, 0.7554, 0.25]]}}, "notes_on_the_results": {"notes": ["The crystal's relaxation began in space group Cmcm with 8 atoms in the primitive cell, and didn't keep that symmetry.", "The formation energy is relative to fcc Sr (ferromagnetic in r²SCAN, unlike the real metal; the moments lower that metal by about 8 meV per Sr atom), antiferromagnetic δ-Mn (lower in r²SCAN than its usual form) and diamond Ge.", "No other structure of this formula was found to lie lower.", "Against the structure on which the magnetic orders were first compared, the lowest one's relaxation strains the crystal by up to 3.1% and shifts atoms by up to 0.16 Å."]}, "run_times": {"relaxation_and_ground_state": ["The learned potential PET-OMat, first guess at the structure, which DFT may not use (8 atoms): 9 s on 4 vCPUs (AMD EPYC).", "r²SCAN single point, 4 runs (8 atoms, spin-polarised): from 9 s (48 k-points) to 26 s (288 k-points, light settings) on 4 vCPUs, summing to 77 s.", "r²SCAN single point, 10 runs (spin-polarised): from 10 s (16 atoms, 144 k-points, light settings) to 25 s (16 atoms, 288 k-points) on 16 vCPUs (AMD EPYC), summing to 2.3 min.", "r²SCAN relaxation, 2 runs (spin-polarised): 18 s (8 atoms, 224 k-points, 6 steps) and 50 s (16 atoms, 100 k-points, 8 steps) on 16 vCPUs (AMD EPYC).", "r²SCAN single point with band energies (16 atoms, 288 k-points, bands at 172 k-points, spin-polarised): 44 s on 16 vCPUs (AMD EPYC).", "Together these used 73 vCPU-minutes."]}}